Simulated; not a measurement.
{"property": "binding energies and charge levels of a defect pair", "host": "α-quartz SiO₂", "formula": "SiO2", "space_group": "P3_221", "defect": "Al on a site of Si next to a vacancy of O", "symbol": "Al_Si–v_O", "method": "The defects' values and the gaps are calculated by DFT, and not measured. The main ones are the hybrid HSE06's, with PBE0's and r²SCAN's beside them where those were obtained. The program is the DFT code, a plane-wave PAW code, at 420 eV, with one mean-value k-point in each supercell. In every functional the cell is held at r²SCAN's lattice, and the host's sites and the distances between them are r²SCAN's. At each charge r²SCAN relaxed many starts in the small cell (sites, bonds made or broken, spins and random moves), and the best of those in the main cell. HSE06 then relaxed the best few at the charges that might be stable, with further starts where a carrier might settle on one atom. PBE0, whose gap is wider, relaxed HSE06's lowest states again. Charged cells have Kumagai and Oba's correction (Phys. Rev. B 89, 195205), by our own code, with the static permittivity. Band edges are the perfect crystal's in the same functional, a hybrid's from a coarse mesh plus r²SCAN's change to a fine one, and they aren't shifted to the measured gap. As a check of the size, r²SCAN's lowest structures were relaxed again in the large cell. There is no spin–orbit coupling, dispersion term or vibrational energy. Each run's spin is collinear and fixed. Open shells with no net spin were tried only on dangling bonds in a covalent crystal, or where some moments had turned over by themselves. Holes on separate anions were mostly tried only with parallel spins, so their net spin is undecided.", "known_error": "Against 60 measured levels of pairs, most of them in Si and none a deep one in an oxide, this method's HSE06 missed by 0.09 eV on average and by at most 0.42, so close levels or spins may be in the wrong order, and 14 of the 60 came out metastable or at or beyond a band's edge. Against 18 measured binding energies HSE06 missed by 0.21 eV on average and by at most 0.74, nearly always binding too strongly. Other functionals' values weren't checked against measurements. Levels in wide-gap oxides and nitrides are probably less sure, since they move with the share of exact exchange. The large cell moved about 95% of r²SCAN's levels and bindings by 0.09 eV or less, though it tends to move a layered host's further. Searching 61 defects again, with three times the random moves, found a lower state in HSE06 for 5 of them, by 0.2 to 0.5 eV, and at 7 of 183 stable charges.", "definitions": "The two parts are nearest neighbours of their kinds of site, and an interstitial lies beside its partner or on an atom beside it. A binding energy is the separate parts' energy less the pair's, so it's positive where they attract. At a fixed charge the parts share it in the cheapest way that their counted states allow, which may leave a hole (h⁺) or an electron (e⁻) to the crystal. At a given Fermi level each has its own stable charge, and electrons come and go at that level. A neutral defect is the lowest of its neutral state and its charged ones with their carriers given to the crystal, at the band's edge or self-trapped. Each charge has the lowest sites, shape and spin that were found for it, so a level may join states on unlike sites. Levels are thermodynamic. Stable charges, structures and unlabelled values are HSE06's. A level at or just beyond an edge is of a localised state, and may lie inside the real gap, above all where HSE06's is too narrow. Another functional's values are for the same charges, from its own valence band, and may lie outside its own gap. They're left out where no such state was obtained in it, or its lowest isn't counted. A state isn't counted if a carrier has over 30% of its weight spread on the far half of the atoms, so shallow, hydrogen-like levels are missing, and such a donor or acceptor shows as charged across the gap. Nor is one in which the host breaks down at an extreme charge, by joining its anions with more holes than the parts bring or by further atoms leaving their sites, though most that have a milder charge's shape do count, as do most pairs with v_O at +2. Such states weren't searched in full. A state's energy is its cell's less the perfect cell's, with its electrons exchanged at the valence band's top and no reservoir for its atoms. Its nearest atoms are in Å from its middle. An atom's moment is the spin in its share of the cell, which can be a neighbour's dangling bond's. A small v is a vacancy.", "notes_with_values_in_HSE06_unless_they_name_another_method": ["Some of these results are doubtful; see the notes after them."], "band_gap_eV": {"HSE06": 7.78, "PBE0": 8.55, "r2SCAN": 6.6}, "binding_energies": {"at_fixed_charge": [{"reaction": "Al_Si(-1) + v_O(+2) → Al_Si–v_O(+1)", "binding_eV": {"HSE06": 2.96, "PBE0": 2.96, "r2SCAN": 2.88, "r2SCAN_in_the_large_cell": 3.03}}, {"reaction": "Al_Si(-1) + v_O(0) → Al_Si–v_O(-1)", "binding_eV": {"HSE06": 0.09, "PBE0": 0.09, "r2SCAN": 0.06, "r2SCAN_in_the_large_cell": 0.03}}], "by_fermi_level_in_HSE06": [{"fermi_level": "the valence band's top", "reaction": "Al_Si(+1) + v_O(+2) + 2 e⁻ → Al_Si–v_O(+1)", "binding_eV": {"HSE06": 1.46}}, {"fermi_level": "mid-gap", "reaction": "Al_Si(-1) + v_O(0) → Al_Si–v_O(-1)", "binding_eV": {"HSE06": 0.09}}, {"fermi_level": "the conduction band's bottom", "reaction": "Al_Si(-1) + v_O(-1) → Al_Si–v_O(-1) + e⁻", "doubt": "Undecided, since in HSE06 it would move by -0.3 eV with the rearranged states that aren't counted.", "binding_eV": {"HSE06": 0.05}}], "between_neutral_defects_in_HSE06": {"binding_eV": {"HSE06": 2.34}, "with_their_carriers_in_the_crystal": []}}, "stable_charges_in_HSE06": [1, -1], "charge_transition_levels": [{"transition": "(+1/-1)", "above_valence_band_eV": {"HSE06": 3.89, "PBE0": 4.28, "r2SCAN": 3.02, "r2SCAN_in_the_large_cell": 3.05}, "below_conduction_band_in_HSE06_eV": 3.9}], "levels_of_metastable_charges_between": [{"transition": "(+1/0)", "above_valence_band_eV": {"HSE06": 4.2, "r2SCAN": 3.22}, "below_conduction_band_in_HSE06_eV": 3.59}, {"transition": "(0/-1)", "above_valence_band_eV": {"HSE06": 3.57, "r2SCAN": 2.83}, "below_conduction_band_in_HSE06_eV": 4.21}], "parts_alone": {"Al_Si": {"stable_charges_in_HSE06": [1, 0, -1], "charge_transition_levels": [{"transition": "(+1/0)", "above_valence_band_eV": {"HSE06": 0.18, "PBE0": 0.56, "r2SCAN": -0.19, "r2SCAN_in_the_large_cell": -0.17}, "below_conduction_band_in_HSE06_eV": 7.6}, {"transition": "(0/-1)", "above_valence_band_eV": {"HSE06": 1.32, "PBE0": 1.71, "r2SCAN": 0.85, "r2SCAN_in_the_large_cell": 0.85}, "below_conduction_band_in_HSE06_eV": 6.46}]}, "v_O": {"stable_charges_in_HSE06": [2, 0, -1], "charge_transition_levels": [{"transition": "(+2/0)", "above_valence_band_eV": {"HSE06": 2.45, "PBE0": 2.85, "r2SCAN": 1.61, "r2SCAN_in_the_large_cell": 1.56}, "below_conduction_band_in_HSE06_eV": 5.33}, {"transition": "(0/-1)", "above_valence_band_eV": {"HSE06": 7.75, "PBE0": 8.15, "r2SCAN": 6.79, "r2SCAN_in_the_large_cell": 6.83}, "below_conduction_band_in_HSE06_eV": 0.04}], "levels_of_metastable_charges_between": [{"transition": "(+2/+1)", "above_valence_band_eV": {"HSE06": 3.26, "r2SCAN": 2.36}, "below_conduction_band_in_HSE06_eV": 4.52}, {"transition": "(+1/0)", "above_valence_band_eV": {"HSE06": 1.64, "r2SCAN": 0.86}, "below_conduction_band_in_HSE06_eV": 6.14}], "levels_at_or_just_beyond_an_edge_in_HSE06": [{"transition": "(-1/-2)", "above_valence_band_eV": {"HSE06": 8.12, "PBE0": 8.53, "r2SCAN": 7.24, "r2SCAN_in_the_large_cell": 7.22}, "below_conduction_band_in_HSE06_eV": -0.34, "below_conduction_band_in_PBE0_eV": 0.02}]}}, "states": [{"method": "HSE06", "charge": 2, "stable_for_fermi_levels_eV": null, "net_spin_μB": 1, "structure": "One Si lies between the sites, with 4 O at 1.58 to 1.81 Å. One Al lies 0.55 Å from a 4-fold site of Si, with 3 O at 1.64 to 1.75 Å. A 2-fold site of O is empty, 3.01 Å from the Si and 2.15 Å from the Al. A 4-fold site of Si is empty, 1.39 Å from the Si and 3.53 Å from the Al. The two empty sites are 1.62 Å apart. Those two atoms are 4.87 Å apart. Its largest moments, in μB, are 0.59 on O.", "energy_eV": {"HSE06": 665.944}, "of_which_Kumagai_Oba_correction_eV": 1.133}, {"method": "HSE06", "charge": 1, "stable_for_fermi_levels_eV": [0.0, 3.89], "net_spin_μB": 0, "structure": "One Si lies between the sites, with 4 O at 1.58 to 1.81 Å. One Al lies 0.48 Å from a 4-fold site of Si, with 3 O at 1.65 to 1.67 Å. A 2-fold site of O is empty, 3.01 Å from the Si and 2.09 Å from the Al. A 4-fold site of Si is empty, 1.40 Å from the Si and 3.51 Å from the Al. The two empty sites are 1.62 Å apart. Those two atoms are 4.87 Å apart.", "energy_eV": {"HSE06": 665.392}, "of_which_Kumagai_Oba_correction_eV": 0.342, "nearest_atoms": ["Si -1.29 1.24 -1.45", "Al 1.20 -1.82 1.39", "O -1.66 -0.29 -1.52", "O -1.65 1.87 -0.05", "O 0.23 1.43 -1.89", "O -0.11 -1.79 2.39", "O 2.66 -1.31 2.01", "O 1.13 -2.45 -0.16", "O -2.21 2.21 -2.67"], "next_state_found": {"method": "HSE06", "higher_by_eV": {"HSE06": 0.46}, "net_spin_μB": 0, "structure": "One Al lies between the sites, with 4 O at 1.68 to 2.04 Å. A 2-fold site of O is empty, 2.88 Å from the Al. A 4-fold site of Si is empty, 1.27 Å from the Al. The two empty sites are 1.62 Å apart."}}, {"method": "HSE06", "charge": 0, "stable_for_fermi_levels_eV": null, "net_spin_μB": 1, "structure": "One Al lies on a 4-fold site of Si, with 3 O at 1.67 to 1.69 Å. A 2-fold site of O is empty, 1.69 Å from the Al. Its largest moments, in μB, are 0.55 on Si and 0.16 on Al.", "energy_eV": {"HSE06": 669.589}, "of_which_Kumagai_Oba_correction_eV": 0}, {"method": "HSE06", "charge": -1, "stable_for_fermi_levels_eV": [3.89, 7.78], "net_spin_μB": 0, "structure": "One Al lies 0.31 Å from a 4-fold site of Si, with 3 O at 1.72 to 1.74 Å and 1 Si at 2.52 Å. A 2-fold site of O is empty, 1.32 Å from the Al.", "energy_eV": {"HSE06": 673.162}, "of_which_Kumagai_Oba_correction_eV": 0.407, "nearest_atoms": ["Al 0.01 0.43 0.50", "Si 0.82 -1.42 -1.00", "O -0.60 1.87 -0.23", "O 1.54 0.85 1.22", "O -1.08 -0.01 1.78"]}], "search": {"charges_tried": [-3, -2, -1, 0, 1, 2], "r2SCAN_relaxations_in_the_small_cell": 310, "r2SCAN_relaxations_in_the_main_cell": 38, "HSE06_relaxations": 17}, "host_crystal": {"lattice": "relaxed in r²SCAN", "primitive_cell_Å": ["4.9208 0.0000 0.0000", "-2.4604 4.2615 0.0000", "0.0000 0.0000 5.4165"], "atoms_Å": ["Si 2.3079 0.0000 3.6110", "Si -1.1539 1.9987 1.8055", "Si 1.3064 2.2628 0.0000", "O -1.0889 3.1153 2.9720", "O 0.3069 1.7608 1.1665", "O 0.7820 3.6469 4.7775", "O 3.2424 0.6146 2.4444", "O 1.3715 1.1462 4.2499", "O 2.7673 2.5007 0.6389"], "static_permittivity_in_r2SCAN_xx_yy_zz": [4.4, 4.4, 4.6], "supercells": {"small": {"atoms": 72, "nearest_image_Å": 10.1}, "main": {"atoms": 144, "nearest_image_Å": 13, "matrix": [[-2, 1, 0], [-2, -3, 0], [2, 1, 2]], "k_point": [0.23, -0.23, -0.25]}, "large": {"atoms": 288, "nearest_image_Å": 16.9}}}, "notes_on_the_results": {"notes_with_values_in_HSE06_unless_they_name_another_method": ["v_O(-2) has a state in which atoms of the host have left their sites to take the further electrons, which isn't counted. It would lie under the more positive charges for a Fermi level above 7.60 eV."]}, "run_times": ["search of many r²SCAN relaxations, four at a time, in the small cell, 10 runs (71 to 72 atoms): 629 to 1,138 s each on 16 vCPUs (AMD EPYC).", "r²SCAN relaxation, in the main cell, 39 runs: 29 to 240 s each on 8 vCPUs (AMD EPYC).", "HSE06 band edges, in the primitive cell (9 atoms): 14 s on 32 vCPUs (AMD EPYC).", "r²SCAN band edges, in the primitive cell, 2 runs (9 atoms): 5 to 16 s each on 32 vCPUs (AMD EPYC).", "HSE06 relaxation, in the main cell, 18 runs: 5 to 20 s each on one H100.", "r²SCAN relaxation, in the large cell: 27 s on 32 vCPUs (AMD EPYC).", "r²SCAN relaxation, in the large cell, 2 runs: 5 to 6 s each on one H100.", "PBE0 relaxation, in the main cell, 3 runs: 5 to 6 s each on one H100.", "PBE0 band edges, in the primitive cell (9 atoms): 12 s on 32 vCPUs (AMD EPYC)."]}